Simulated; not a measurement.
{"formula": "KNa4F5", "space_group": "C2/m", "property": "refractive index and optical absorption", "method": {"name": "r²SCAN by independent particles, moved to HSE06's gap, without excitons, local fields, phonons or spin–orbit coupling", "program": "dft", "known_error": "In our tests on 54 crystals with direct gaps over 1.2 eV, it missed the refractive index measured below the gap by 3% on average, while Abbe numbers were about a quarter too high, and absorption near the edge was often only half the measured."}, "notes": ["The onsets rest on HSE06's gap, which is too narrow in such halides, and leave out excitons, which lower a real edge and so take back part of that error. In our tests on five, that gap lay from 1.5 eV under the measured edge of absorption to 0.3 above it.", "The remaining notes are on the crystal's structure and ground state.", "The gap of a halide in r²SCAN is typically 25 to 35% too narrow, by our tests."], "structure": {"cell": {"a": 11.136, "b": 3.339, "c": 8.311, "beta": 119.29}, "sites": [["K", "2a", 0, 0, 0], ["Na", "4i", 0.1983, 0, 0.7886], ["Na", "4i", 0.4014, 0, 0.5941], ["F", "2c", 0, 0, 0.5], ["F", "4i", 0.2071, 0, 0.3173], ["F", "4i", 0.3894, 0, 0.1187]], "relaxed_in": "r²SCAN", "starting_structure": "a calculated one from the Alexandria database"}, "values": {"refractive_index_at_long_wavelengths": 1.35, "electronic_permittivity": 1.82, "refractive_index_at_589_nm": 1.36, "birefringence_at_long_wavelengths": 0.002, "birefringence_at_589_nm": 0.002, "abbe_number": 100, "onset_of_direct_absorption_at_1_per_μm_eV": 8.42, "onset_above_band_gap_eV": 0.01, "onset_of_direct_absorption_at_10_per_μm_eV": 8.86, "direct_absorption_at_589_nm_per_μm": 0, "efficiency_of_an_ideal_solar_cell_0.5_μm_thick_by_direct_absorption_percent": 0.0}, "ground_state": {"method": "r²SCAN", "program": "dft", "energy_above_hull_meV_per_atom": 34, "magnetic_order": "none"}, "notes_on_the_results": {"notes": ["Every transition is moved up by 1.35 eV, which makes the least direct gap 8.41 eV, as in HSE06. That is also its band gap.", "The transition across r²SCAN's least direct gap, at Γ, is allowed: its Kane energy 2|p|²/m is 5.60 eV, as a mean over polarisations. That is summed over the 3 transitions within about 0.03 eV of the lowest.", "The polarisations' onsets lie close together: their spread, from where one reaches 1 per μm to where all do, is 0.02 eV.", "Up to 15 eV, the mean ε₂, smoothed by 0.1 eV, has a peak of 1.3 at 13.4 eV."]}, "run_times": {"this_property": ["HSE06 single point with band energies (10 atoms, 54 k-points, bands at 4 k-points): 11 s on 16 vCPUs (Intel Xeon).", "r²SCAN single point with independent-particle optics (10 atoms, 120 k-points, 60-point k-mesh for the optics, 74 bands, k·p interpolation between the k-points): 41 s on 4 vCPUs (Intel Xeon).", "r²SCAN single point with independent-particle optics (10 atoms, 120 k-points, 1 k-point for the optics, 23 empty bands): 12 s on 4 vCPUs (Intel Xeon).", "Together these used 6.5 vCPU-minutes."]}}